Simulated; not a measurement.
{"step": "Ni(CH2CHCH2)(Cp)* → Ni(CH2CHCH2)* + (Cp)*", "covered_by": "I*, 5 in the cell, or 4.8 a nm²", "abbreviations": {"Cp": "cyclopentadienyl, C5H5"}, "face": "δ-Ni₂Si(100)", "about": "Part of a network of reactions for the thermal atomic layer deposition of Ni2Si on itself. The slab was cut from the crystal at rev-vdW-DF2's lattice (a = 5.016, b = 3.715, c = 7.040 Å), and is 6.9 Å thick, with its lowest 44% of atoms held and Ni outermost. In rev-vdW-DF2 it had the lowest surface energy, by only 1 to 3%, of 57 endings of 9 low-index faces that aren't polar, each in its smallest cell, at chemical potentials midway between those of the film's equilibria with its two neighbouring solids. In rev-vdW-DF2's tests of this slab with Cl, CO and an adatom, a finer k-mesh than the energies' moved an energy of adsorption by up to 0.007 eV (0.5%), a wider cell (where the site was the same) by 0.009 eV (0.7%), and more held layers by 0.07 eV (5.0%), where the percentages are of those energies' mean size. The film is taken to be this form of the crystal, though it may grow in another, or be amorphous.", "method": "Plane-wave PAW DFT in our DFT code. rev-vdW-DF2 made the structures and vibrations, from starts that learned potentials proposed, and r²SCAN+rVV10, optB88-vdW and RPBE are single points on those structures. optB88-vdW is close kin to rev-vdW-DF2, so their agreement shows little. RPBE has no dispersion, so it binds large fragments too weakly, to the slab and to each other. A star marks what is adsorbed. Energies are electronic, with no zero-point energy unless they say so. PET-MAD ran with D3 dispersion. The slab is Ni48Si24, with its lowest 32 atoms held, in a cell of 1.05 nm² by 27.5 Å, with a dipole correction. Its k-mesh is 2×2 shifted for structures and 3×3 for energies, which are extrapolated from a Gaussian smearing of 0.2 eV. Each energy had a search for lower electronic states. rev-vdW-DF2's also tested for a magnet, and the other methods have spin only where it found one. In a bond or a structure the slab's atoms are marked (s) and the layer's (l), and z is from the slab's highest atom under the layer alone. Atoms count as bonded within 1.22 times the sum of their covalent radii plus 0.1 Å, and hollows of different stacking aren't told apart. Wavenumbers are with the slab held still, so by the reduced mass the stretch of a bond to one of its atoms is too low, by up to about half where that atom is much the lighter. The layer is held still too, so the stretch of a heavy atom's bond to one of its light atoms can be several times too low. The layer's copies are spectators, and whatever the equation names is added to them. Every structure has that same count, which stay whole on the slab but are arranged anew, and its energy is taken against the layer alone, as its own search arranged it, which needn't be the lowest way. What is added can squeeze the spectators into the rest of a small cell, which can cost more than on a wide face at this coverage. Only a metal atom that is added, bare or in a complex, may bond to spectators, and not if one of its ligands is their like. Any other bond to one counts as another species, and so as another step. Whether such a layer would form, or last at a process's temperature, isn't tested here. Each reactant and product is at its lowest found, in a cell of its own with the whole layer. But Ni(CH2CHCH2)(Cp)* was sought by landing the free molecule, so a lower form may lie behind a barrier. A path may pass through such a form, and the values still count from the given one.", "the_layer_alone_in_rev-vdW-DF2": {"copies_by_their_bonds": {"I to 2 Ni": 3, "I to 1 Ni and 1 Si": 2}}, "search": "The learned potential PET-MAD began 32 scans, tried tops in 96 further arrangements of the spectators, and refined the lowest. DFT tried 2 of its lowest paths, and a lower one may exist. Moves between sites, of the spectators too, are taken to be faster than the step.", "known_errors": ["Against 15 barriers of small molecules on Ru, Rh, Ir and NiAl, derived from measurements (three are those of functionals that match molecular beams, one of them RPBE), the mean absolute error was 0.41 eV (46% of the mean size) in rev-vdW-DF2, 0.50 (55%) in r²SCAN+rVV10, 0.35 (39%) in optB88-vdW and 0.16 (18%) in RPBE. On average rev-vdW-DF2 put the 7 from the gas 0.56 eV (77%) too low, the 5 splittings on the surface 0.29 eV (31%) too low and the 3 recombinations 0.28 eV (22%) too high. In rev-vdW-DF2, 29 differences between them of over 0.2 eV (0.87 on average) were 58% off, and 86% had the right sign. So rev-vdW-DF2 missed our pass mark (0.2 eV and 25%, with differences under 50% off and 85% right in sign). RPBE met it. Trends between faces are barely tested. No measured case had a halogen, a precursor or a large ligand, or was on Mo or a silicide.", "In all 26 whole reactions that were checked against tabulated enthalpies (of metal halides, carbonyls and RuO₄), all four methods put the way from the gaseous precursor to the film too far uphill, by a mean 1.6 to 1.9 eV a molecule (47% to 57% of the mean size). Their spread doesn't show this error, and how it's shared among the steps is unknown.", "That check is of clean faces. Among spectators only two values were checked, water's binding among O on Ru and CO's barrier to burning among O on Rh (with 0.44 of a layer, against the measured 0.5), and the mean absolute error was 0.18 eV (20% of the mean size) in rev-vdW-DF2, 0.33 (37%) in r²SCAN+rVV10, 0.18 (21%) in optB88-vdW and 0.27 (30%) in RPBE. These are too few for a pass.", "A lower arrangement may exist. A fragment that is no step's reactant has seldom had such a start.", "Of 161 random states and tops on covered faces, a search twice as long from another seed found one lower by over 0.1 eV for 29 (18%), by 1.12 eV at most, and only a higher one for 25. It found one for 1 of the 2 that had none.", "In 14 random cases with no spin in the narrower cells, VASP's r²SCAN+rVV10 gave the saddles' heights over their two ends within 0.008 eV of this program's on average (1.0% of their mean size), and 0.04 eV at worst."], "outcome": "The top is a saddle that was converged on DFT's forces, with a negative curvature along its mode. DFT relaxations from its two sides gave the structures before and after it. Those could stop at 0.05 eV/Å, so either may be a shelf and no true minimum.", "top_above_the_reactants_eV": {"covered": {"rev-vdW-DF2": 0.9, "r²SCAN+rVV10": 1.01, "optB88-vdW": 1.12, "RPBE": 2.16, "range": "1.26 eV, 97% of their mean size (0.22 eV without RPBE)"}, "clean": {"rev-vdW-DF2": 0.27, "r²SCAN+rVV10": 0.26, "optB88-vdW": 0.28, "RPBE": 0.19}}, "top_above_the_free_molecule_eV": {"covered": {"rev-vdW-DF2": 0.06, "r²SCAN+rVV10": 0.02, "optB88-vdW": 0.07, "RPBE": 2.79, "range": "2.77 eV, 377% of their mean size (0.05 eV without RPBE)", "signs": "too near zero to tell"}, "clean": {"rev-vdW-DF2": -2.98, "r²SCAN+rVV10": -3.3, "optB88-vdW": -2.82, "RPBE": -1.1}}, "rise_of_the_top_from_the_clean_face_eV": {"rev-vdW-DF2": 3.05, "r²SCAN+rVV10": 3.32, "optB88-vdW": 2.89, "RPBE": 3.89, "range": "1.00 eV, 30% of their mean size (0.43 eV without RPBE)", "signs": "agree"}, "entrance": "PET-MAD pressed the molecule through the layer onto the slab and lifted it off in several ways, and DFT relaxed only the highest point of the lowest one or two, with the height of its centre held and springs that keep its bonds from stretching far, which can raise it. A point whose layer then moved by over 0.8 Å is passed over, so the easiest way in may be lower. It lay 4.8 Å from the slab, and at -0.19 eV against the free molecule in rev-vdW-DF2. So no clear barrier over the gas was seen, but the potential may hide one further in. The layer moved by up to 0.3 Å in that relaxation, so a point further in may lie higher.", "rates": {"about": "By transition-state theory, at kT/h over the highest in free energy of the top and the two sides, with no tunnelling, diffusion or count of equivalent paths. Where two fragments meet, a constant is per site, and is to be multiplied by both coverages. The adsorbate's atoms vibrate harmonically on a rigid slab, with imaginary modes and those under 50 cm⁻¹ raised to that, which understates the entropy of what is loosely bound. They leave out the layer's own vibrations and the entropy of its arrangements. The products apart have no energy here, so no rise to them is counted.", "°C": [200, 300, 400], "forward": {"rev-vdW-DF2_zero_point_change_to_the_top_eV": -0.08, "rev-vdW-DF2_prefactor_over_the_top_at_300_°C_per_s": "1.6e+11", "log10_rate_constant_per_s": {"rev-vdW-DF2": [2.5, 4.0, 5.1], "r²SCAN+rVV10": [1.3, 3.1, 4.3], "optB88-vdW": [0.1, 2.1, 3.4], "RPBE": [-10.9, -7.0, -4.3], "range": [13.4, 11.0, 9.4], "range_without_RPBE": [2.4, 1.9, 1.7]}}, "from_the_gas": {"about": "Of an ideal gas that is trapped at every collision, and then either leaves or takes this step, on 15 sites a nm². It assumes a free way to where the path begins, which may be a ready hole in the layer, so the real chance may be orders of magnitude lower.", "collisions_per_site_and_s_at_10_Pa": [6300.0, 5700.0, 5300.0], "log10_chance_per_collision_if_the_way_in_is_free": {"rev-vdW-DF2": [-6.9, -6.8, -6.6], "r²SCAN+rVV10": [-6.5, -6.4, -6.3], "optB88-vdW": [-7.0, -6.8, -6.6], "RPBE": [-36.0, -30.7, -27.0], "range": [29.5, 24.3, 20.7], "range_without_RPBE": [0.5, 0.4, 0.3]}}}, "in_rev-vdW-DF2": {"apart": {"Ni(CH2CHCH2)(Cp)*": "C to 1 Ni"}, "along_the_path": {"before": {"eV_against_the_top_on_the_structures_mesh": -0.03, "parting_Ni1–C12_Å": 2.2, "bonded": "Ni to 2 Ni and 2 Si; C to 1 Ni (×3); H to 1 Ni"}, "top": {"eV_against_the_top_on_the_structures_mesh": 0.0, "parting_Ni1–C12_Å": 2.59, "bonded": "Ni to 2 Ni and 2 Si; C to 1 Ni (×3); H to 1 Ni"}, "after": {"eV_against_the_top_on_the_structures_mesh": -0.35, "parting_Ni1–C12_Å": 3.76, "bonded": "Ni to 4 Ni and 2 Si; C to 1 Ni (×2)"}}, "at_the_top": {"bonds_to_the_slab_Å": {"Ni1–Si(s)": [2.29, 2.34], "Ni1–Ni(s)": [2.52, 2.67], "C2–Ni(s)": [2.02], "C10–Ni(s)": [2.12], "C12–Ni(s)": [2.18], "H13–Ni(s)": [1.77]}, "own_bonds_Å": {"Ni1–C5": 2.13, "C2–C5": 1.45, "Ni1–C7": 2.11, "C5–C7": 1.39, "C10–C12": 1.47, "C12–C14": 1.43, "C14–C16": 1.4, "C10–C18": 1.42, "C16–C18": 1.41}, "bader_charge_e": -0.34, "bader_charges_e": {"Ni1": 0.16, "C2": -0.16, "C5": -0.11, "C7": -0.15, "C10": -0.17, "C12": -0.21, "C14": -0.03, "C16": -0.04, "C18": -0.05}, "work_function_eV": {"the_layer_alone": 5.03, "with_it": 4.6}, "wavenumbers_cm-1": "42i 86 121 138 143 151 171 181 192 202 230 254 323 356 429 442 540 560 637 652 673 750 779 797 814 837 884 904 926 932 946 971 996 1034 1048 1066 1109 1174 1180 1228 1266 1327 1356 1405 1406 1426 1485 2561 2890 2979 3003 3049 3081 3106 3120 3129 3156", "to_the_nearest_spectators_Å": ["H13–I(l) 2.55", "H3–I(l) 2.88", "H11–I(l) 2.95"], "structure_Å": "Ni1 0.00 0.00 0.54; C2 0.16 -2.80 1.67; H3 -0.67 -3.42 2.02; H4 1.14 -3.28 1.83; C5 0.08 -1.42 2.12; H6 0.97 -0.98 2.57; C7 -1.12 -0.72 2.18; H8 -1.24 0.16 2.81; H9 -2.05 -1.23 1.90; C10 2.51 1.31 2.02; H11 3.35 1.90 1.61; C12 1.15 1.85 1.94; H13 1.21 2.95 1.67; C14 0.54 1.61 3.21; H15 -0.45 1.94 3.52; C16 1.45 0.93 4.03; H17 1.27 0.62 5.06; C18 2.66 0.76 3.32; H19 3.57 0.34 3.74; Ni(s) -0.73 -0.81 -1.89; Ni(s) 1.07 1.06 -1.49; Si(s) -1.18 1.39 -0.85; Si(s) 1.51 -1.14 -0.84; Ni(s) -0.03 -2.75 -0.34; Ni(s) 2.94 0.45 0.14; Ni(s) 0.32 2.79 0.16; I(l) 2.64 5.03 2.06; I(l) -3.52 -3.78 1.82; I(l) 6.23 1.25 1.48"}}, "notes": ["Ni(CH2CHCH2)(Cp)* is bound differently on the clean face (Ni to 3 Ni and 2 Si; C to 2 Ni; C to 1 Ni (×5)), so the two faces' values are of unlike states.", "In RPBE the reactant lies above the free molecule at this structure, so barriers and rates from that state mean little there."], "doubts": ["Some of these results are doubtful; see the notes after them."], "notes_on_the_results": {"doubts": ["Ni(CH2CHCH2)(Cp)* on the clean face has a ring that lies on the slab, and holds its Ni by only one carbon, so it's well on the way to splitting."]}, "run_times": ["a search for a fragment's layers with the learned potential PET-MAD (82 atoms): 1,012 s on 16 vCPUs (AMD EPYC).", "anneals by molecular dynamics, and relaxations with a learned potential, and not DFT (77 atoms): 121 s on one shared H100.", "relaxations with a learned potential, and not DFT (77 atoms): 2 s on one shared H100.", "rev-vdW-DF2 relaxation of a slab in our DFT code, 5 runs (77 atoms): 70 to 207 s each on 16 vCPUs (AMD EPYC, Intel Xeon).", "rev-vdW-DF2 single point on a slab in our DFT code, with a search for lower electronic states, 4 runs (77 to 96 atoms): 26 to 547 s each on 16 vCPUs (AMD EPYC, Intel Xeon).", "a search for a fragment's poses with the learned potential PET-MAD (91 atoms): 1,487 s on 16 vCPUs (AMD EPYC).", "a search for a step's saddles with the learned potential PET-MAD, 2 runs (91 to 96 atoms): 764 to 2,510 s each on 16 vCPUs (AMD EPYC).", "a search for a fragment's poses among spectators with the learned potential PET-MAD (96 atoms): 1,381 s on 16 vCPUs (Intel Xeon).", "rev-vdW-DF2 search for a saddle and its ends in our DFT code, with the learned potential PET-MAD choosing the steps (96 atoms): 1,018 s on 16 vCPUs (Intel Xeon).", "r²SCAN+rVV10 single point on a slab in our DFT code, with a search for lower electronic states, 2 runs (77 to 96 atoms): 138 to 391 s each on 16 vCPUs (AMD EPYC, Intel Xeon).", "optB88-vdW single point on a slab in our DFT code, with a search for lower electronic states, 2 runs (77 to 96 atoms): 50 to 57 s each on 16 vCPUs (AMD EPYC).", "RPBE single point on a slab in our DFT code, with a search for lower electronic states, 2 runs (77 to 96 atoms): 61 to 71 s each on 16 vCPUs (Intel Xeon).", "rev-vdW-DF2 force constants of an adsorbate by finite differences in our DFT code, 4 runs (96 atoms): 545 to 1,481 s each on 16 vCPUs (AMD EPYC, Intel Xeon)."]}